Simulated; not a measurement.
{"formula": "IrPd4Pt15", "space_group": "P4/mmm", "property": "Bader charges", "method": {"name": "r²SCAN, with Bader's analysis of the density", "program": "our DFT code", "known_error": "In our tests on over 100 crystals, our DFT code's and VASP's mean charges of an element differed by 0.01 e in the median, and by about 0.3 e at most, in perchlorates, where our DFT code's match a calculation with all the electrons."}, "notes": ["A Bader charge is not an oxidation state: in a salt it's usually smaller, and in an alloy it also counts how the atoms share the space.", "Our own script averages the atoms' charges, and gives any maximum of the density on a bond between two like atoms of a non-metal or metalloid to those atoms.", "Electrons between the atoms, as in an electride, count as an atom's unless the density has a maximum there.", "The values leave out spin–orbit coupling.", "The remaining notes are on the crystal's structure and ground state.", "r²SCAN can give a metal moments that are too large, or that the real one lacks, and can choose the wrong order."], "caution": "The crystal's structure or ground state is in some doubt; see the notes after the results.", "structure": {"cell": {"a": 3.93, "c": 19.608}, "sites": [["Ir", "1a", 0, 0, 0], ["Pd", "2g", 0, 0, 0.1982], ["Pd", "2g", 0, 0, 0.4002], ["Pt", "1c", 0.5, 0.5, 0], ["Pt", "2e", 0, 0.5, 0.5], ["Pt", "2h", 0.5, 0.5, 0.2001], ["Pt", "2h", 0.5, 0.5, 0.3995], ["Pt", "4i", 0, 0.5, 0.0984], ["Pt", "4i", 0, 0.5, 0.2996]], "relaxed_in": "r²SCAN", "starting_structure": "a calculated one from the Alexandria database"}, "values": {"mean_charges_e": {"Ir": 0.19, "Pd": 0.18, "Pt": -0.06}, "mean_basin_volumes_Å3": {"Ir": 14.8, "Pd": 13.5, "Pt": 15.6}}, "ground_state": {"method": "r²SCAN", "program": "our DFT code", "energy_above_hull_meV_per_atom": 16, "magnetic_order": "ferromagnetic"}, "notes_on_the_results": {"notes": ["The remaining notes are on the crystal's structure and ground state.", "The moments vanish in a run with spin–orbit coupling, so the magnetic order that is given may exist only without it."]}, "run_times": {"this_property": ["Our DFT code, r²SCAN single point with Bader charges (20 atoms, 864 k-points, spin-polarised): 3.0 min on 16 vCPUs (Intel Xeon)."]}}